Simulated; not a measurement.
{"formula": "Cs2Au2SnS4", "space_group": "Fddd", "property": "surface energy and band edges", "of": {"face": "(0 1 0)", "termination": "2 S, with Cs2Au2Sn at 1.46 Å beneath it as cut"}, "method": {"name": "r²SCAN+rVV10 on a slab, with HSE06 for the band edges that are marked so", "program": "dft", "known_error": "In our tests on ten faces, ionisation energies were on average 0.4 eV off in HSE06 and 0.8 in r²SCAN, and up to 1.1 and 1.7 too low (MgO), and seven faces' affinities 0.3 and 0.4 eV off on average, and up to 0.9 and 1.2; the surface energy is untested."}, "notes": ["The band edges are the crystal's own, and leave out the face's states in the gap.", "The cut breaks 16.0 Cs–S (3.52 to 3.92 Å) bonds per nm², for the two new faces together.", "The slab is bare and stoichiometric. A learned potential (PET-OMat) chose its cut and starting positions, from which r²SCAN+rVV10 relaxed it, with its middle held. A reconstruction may have been missed.", "The remaining notes are on the crystal's structure and ground state.", "The gap in r²SCAN+rVV10 is typically 20 to 30% too narrow, by our tests.", "With spin–orbit coupling a gap in r²SCAN+rVV10 is usually too narrow, so it needn't be nearer the real one than the gap without."], "structure": {"origin_choice": 2, "cell": {"a": 6.146, "b": 14.191, "c": 24.404}, "sites": [["Cs", "16g", 0.125, 0.125, 0.3075], ["Au", "16g", 0.125, 0.125, 0.5605], ["Sn", "8a", 0.125, 0.125, 0.125], ["S", "32h", 0.0851, 0.2719, 0.4344]], "relaxed_in": "r²SCAN+rVV10", "starting_structure": "a measured one from the Crystallography Open Database", "slab": {"atoms": 54, "thickness_A": 21.3, "surface_cell": {"a": 6.15, "b": 12.58, "gamma": 75.9}}}, "values": {"surface_energy_J_per_m2": 0.32, "ionisation_energy_eV": 5.67, "electron_affinity_eV": 3.35, "ionisation_energy_hse06_eV": 6.1, "electron_affinity_hse06_eV": 3.11, "gap_at_face_eV": 1.98, "filled_surface_states_above_valence_top_eV": 0.35, "tensile_surface_stress_averaged_over_directions_N_per_m": -0.1, "outer_atoms_move_out_from_slab_middle_A": {"S": -0.09}}, "ground_state": {"method": "r²SCAN+rVV10", "program": "dft", "energy_above_hull_meV_per_atom": 0, "magnetic_order": "none"}, "notes_on_the_results": {"notes": ["The values leave out spin–orbit coupling, which takes the crystal's gap from 2.33 to 2.18 eV, and can move both band edges."]}, "run_times": {"this_property": ["The learned potential PET-OMat, first guess at the structure, which DFT may not use (18 atoms): 11 s on 4 vCPUs (AMD EPYC).", "The learned potential PET-OMat, screening and relaxations of candidate slabs, 3 runs (at most 128 atoms): from 49 s (1 face) to 15 min (15 faces) on 16 vCPUs (AMD EPYC), summing to 17 min.", "r²SCAN+rVV10 relaxation in a fixed cell, 6 runs (cell with vacuum): from 16 s (18 atoms, 9 k-points, 6 steps) to 40 s (54 atoms, 6 k-points, 5 steps) on 16 vCPUs (AMD EPYC), summing to 2.7 min.", "r²SCAN+rVV10 single point, 5 runs (cell with vacuum): from 18 s (36 atoms, 12 k-points) to 48 s (54 atoms, 8 k-points) on 16 vCPUs (AMD EPYC), summing to 2.5 min.", "r²SCAN+rVV10 single point, 7 runs: from 11 s (18 atoms, 4 k-points, cell with vacuum) to 31 s (36 atoms, 2 k-points, cell with vacuum) on 4 vCPUs (AMD EPYC), summing to 2.6 min.", "r²SCAN+rVV10 single point with band energies, 3 runs (cell with vacuum): from 39 s (36 atoms, 12 k-points, bands at 20 k-points) to 1.8 min (54 atoms, 8 k-points, bands at 14 k-points) on 16 vCPUs, summing to 3.8 min.", "r²SCAN+rVV10 single point with band energies (18 atoms, 24 k-points, bands at 1 k-point): 17 s on 4 vCPUs (AMD EPYC).", "HSE06 single point with band energies (18 atoms, 24 k-points, bands at 2 k-points): 40 s on 32 vCPUs (AMD EPYC).", "HSE06 single point, 3 runs (cell with vacuum): from 18 s (18 atoms, 4 k-points) to 42 s (36 atoms, 2 k-points) on 16 vCPUs (AMD EPYC), summing to 91 s.", "Together these used 7.8 vCPU-hours.", "These runs were for 3 cuts of its faces together."]}}